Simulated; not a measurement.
{"material": "amorphous SiO₂/largely crystalline HfO₂ with an oxide layer of 50% Lu and 50% Pm", "family": "dipole layers between amorphous silica and largely crystalline hafnia", "design": {"dopant": "Lu", "codopant": "Pm", "share": 50}, "added_cations_1e14_per_cm2": {"Lu": 3.63, "Pm": 3.63}, "method": "Learned potentials made this structure. NEP89 quenched the two films, and PET-MAD relaxed them, and then, with every mass set to 25 u, melted the middle of the stack at 5000 K, held it at 3200 K for 4.5 ps, cooled it to 1400 K in 9 ps and then to 100 K, and relaxed it. r²SCAN in our DFT code at 500 eV (PAW, Γ point, dipole correction) then relaxed it for up to 12 steps, towards 0.12 eV/Å. Atoms tagged 0 stayed where the potentials put them, and those tagged 2 moved as one body. The undoped stacks' and crystalline oxides' values were calculated beforehand in our DFT code, with the same PAW files. A threshold shift is the vacuum step of a blank, which is the same stack with a layer of HfO₂, less this stack's. The learned potential is poor for open 4f shells, so it melted La in place of Pm, and only the DFT relaxation tells the two apart. There Pm is trivalent, with its 4f electrons held in the core, so their levels are left out of the gap.", "check_against_measurements": "This method missed its check: for six elements, differences between mean shifts were 0.32 V off, where 0.25 was allowed and predicting no change gives 0.44. That supports a large change's direction, and not its size. The other quantities are unchecked. No measured shift was compared for Lu. No measured shift was compared for Pm.", "limits": "There is no silicon channel, gate metal or fixed charge, and the layer was put at the interface by hand. The potentials have no explicit long-range electrostatics. PET-MAD's energies favour large dipoles more than r²SCAN's do, so it probably exaggerates differences between layers. The slab's free faces can set its gap. The melt's height is fixed by an assumed volume for each oxide, which the added thickness mostly repeats.", "note": "This is one small glass. Its step scatters from glass to glass by 0.6 to 1.2 V, depending on the layer, so only the mean of many is a prediction. A state's shares are as our DFT code divides it among the atoms, and another division would give other shares.", "caution": "Some of these results are doubtful; see the notes after them.", "zero_of_the_shifts": "The blank only adds HfO₂ to HfO₂, which should shift nothing, yet its vacuum step lies 0.26 ± 0.05 V from that of the stack with no layer, for an unknown cause. So the zero of these shifts is unsure by about that much, and those from the blank were mostly more negative than the measured ones.", "threshold_shift_of_all_cells_V": {"mean": -0.48, "standard_error": 0.073, "cells": 127, "mean_from_the_stack_with_no_layer": -0.215}, "r2SCAN": {"vacuum_step_hafnia_less_silica_eV": -0.878, "slab_gap_eV": 3.714, "highest_filled_state_shares": {"O": 0.9, "Si": 0.0, "Hf": 0.0, "Pm": 0.01, "Lu": 0.08}, "lowest_empty_state_shares": {"O": 0.51, "Si": 0.02, "Hf": 0.43, "Pm": 0.04, "Lu": 0.01}, "threshold_shift_V": -0.474, "largest_force_left_eV_per_angstrom": 1.108, "dopants": {"Lu": {"effective_coordination_number": 5.2, "oxygen_bond_angstrom": 2.192, "share_of_its_oxygens_on_Si": 0.53, "share_of_its_oxygens_on_Hf": 0.37}, "Pm": {"effective_coordination_number": 4.96, "oxygen_bond_angstrom": 2.362, "share_of_its_oxygens_on_Si": 0.38, "share_of_its_oxygens_on_Hf": 0.71}}, "Si_O_Si_bridges": 42, "oxygens_on_one_Si": 12, "O_O_bonds": 0}, "structure_from_the_learned_potentials": {"cell_angstrom": [10.5, 10.5, 29.0], "elements": "O O O O Si O O Si O Si O Si O O O O O Si Si O O Si Si Si O Si O O O Si O O O Si Si O O O Si O Si O O Si O Si O O Si O O O O O Si O O O O O O Si O Si Si O O O Si O O Si O O Hf O O O O O Hf O Hf Hf O O O Hf Hf O Hf Hf O O Hf Hf O O O O O O O O O Hf O O Hf Hf O O O O O O O Hf O O O Hf Hf Hf O Hf Hf O O O Hf O O O Hf O O O Hf O Hf O Hf O O O O Pm O Pm O O O O Lu Pm O O O Pm O Lu Lu Lu", "tags": "11101010110011101010101001111111010100000111000000000001100111001111000111221212221211212222211111112212122121221211212111211122221221122111212211111111111111111111", "positions_angstrom": [[2.826, 5.448, 11.271], [7.838, 8.208, 9.685], [9.995, 2.537, 11.973], [5.884, 2.443, 5.457], [0.738, 1.853, 12.797], [0.564, 1.267, 5.372], [7.436, 2.4, 12.297], [8.22, 1.629, 8.257], [9.028, 6.049, 9.195], [4.549, 5.361, 11.096], [4.979, 0.571, 7.223], [3.121, 4.092, 7.64], [6.688, 9.662, 11.476], [0.791, 9.35, 9.757], [10.243, 6.007, 11.843], [8.508, 2.124, 5.218], [9.216, 10.146, 10.934], [9.2, 8.319, 5.835], [1.667, 8.303, 8.957], [8.0, 7.351, 5.229], [5.507, 1.144, 9.698], [5.835, 0.018, 8.476], [8.06, 8.96, 11.119], [1.862, 1.843, 8.735], [3.276, 1.653, 5.589], [4.519, 7.767, 9.012], [8.432, 2.097, 9.783], [3.056, 5.046, 8.903], [2.678, 4.32, 14.887], [1.889, 5.445, 9.916], [8.49, 4.406, 11.059], [1.251, 6.851, 9.532], [7.012, 6.582, 7.506], [9.718, 5.335, 10.462], [3.934, 6.487, 6.127], [3.179, 8.54, 9.48], [9.583, 1.3, 7.454], [5.411, 6.386, 5.433], [4.66, 1.943, 6.407], [0.157, 7.94, 5.185], [6.974, 6.236, 5.904], [0.952, 0.385, 12.072], [3.089, 2.075, 9.743], [8.564, 2.771, 11.257], [1.915, 0.639, 7.643], [9.534, 1.0, 5.851], [1.792, 3.168, 7.772], [2.84, 7.321, 5.268], [8.152, 7.243, 8.466], [7.395, 0.229, 8.069], [2.162, 9.77, 5.382], [4.149, 7.168, 7.569], [7.429, 4.682, 5.586], [3.195, 5.057, 6.352], [1.643, 8.293, 5.765], [6.004, 0.961, 14.626], [4.957, 6.606, 10.071], [9.048, 9.944, 5.584], [7.467, 2.858, 7.499], [8.382, 7.896, 12.304], [4.912, 3.867, 10.481], [6.807, 5.099, 16.299], [4.41, 3.12, 7.496], [1.981, 0.748, 5.998], [4.519, 2.249, 10.482], [0.62, 1.406, 9.706], [5.564, 8.978, 8.78], [1.961, 2.87, 12.789], [7.337, 3.072, 5.891], [9.196, 7.953, 7.438], [1.437, 8.235, 7.362], [0.253, 0.088, 10.618], [7.028, 3.142, 20.018], [6.429, 4.906, 17.879], [2.171, 0.535, 23.387], [0.419, 6.934, 23.811], [9.652, 1.564, 16.746], [2.174, 9.782, 21.802], [3.76, 0.561, 19.587], [5.672, 9.789, 21.799], [9.17, 0.537, 23.385], [5.672, 7.262, 22.0], [9.298, 10.211, 19.785], [5.671, 0.539, 23.383], [8.89, 1.488, 19.12], [7.474, 6.588, 16.118], [5.671, 2.012, 21.993], [0.129, 7.459, 18.417], [7.422, 8.376, 22.283], [7.422, 4.494, 23.756], [5.671, 5.789, 23.388], [0.423, 3.122, 22.285], [3.922, 4.493, 23.759], [0.555, 3.487, 20.075], [9.809, 3.18, 15.486], [0.332, 2.25, 18.455], [5.5, 8.194, 18.119], [1.579, 0.7, 17.804], [7.403, 9.192, 19.796], [4.024, 5.788, 19.572], [0.421, 4.492, 23.756], [9.172, 7.257, 21.99], [2.333, 3.078, 18.204], [7.424, 6.936, 23.81], [9.575, 9.315, 17.983], [7.422, 3.126, 22.282], [2.171, 7.255, 21.997], [8.817, 6.835, 18.638], [3.92, 8.374, 22.286], [7.556, 8.012, 17.61], [7.422, 9.744, 23.758], [0.42, 9.741, 23.753], [0.293, 7.548, 16.44], [2.171, 2.005, 21.995], [0.386, 8.617, 20.168], [1.635, 6.041, 18.552], [3.919, 6.935, 23.815], [5.426, 9.74, 19.6], [9.172, 2.008, 21.995], [5.634, 0.416, 17.954], [4.031, 3.302, 20.144], [2.301, 4.438, 19.665], [3.921, 3.125, 22.284], [3.681, 1.569, 17.762], [10.218, 4.857, 14.379], [2.055, 9.989, 19.691], [2.171, 5.785, 23.388], [5.671, 4.54, 21.801], [3.921, 1.685, 23.811], [3.923, 9.743, 23.76], [5.478, 10.018, 15.828], [7.42, 1.686, 23.808], [9.169, 9.785, 21.8], [3.642, 0.576, 16.035], [5.616, 4.436, 19.702], [9.172, 4.534, 21.799], [0.421, 1.683, 23.814], [2.1, 8.674, 18.138], [3.584, 7.273, 18.329], [4.976, 2.822, 17.016], [9.171, 5.788, 23.382], [2.129, 6.681, 14.124], [0.422, 8.371, 22.282], [2.174, 4.534, 21.803], [0.58, 4.491, 10.007], [4.511, 1.822, 12.039], [3.506, 6.522, 16.559], [8.361, 6.018, 13.316], [0.554, 0.751, 20.057], [0.454, 10.052, 16.164], [5.67, 4.961, 15.163], [4.999, 8.516, 14.744], [5.074, 5.612, 12.579], [0.24, 3.93, 16.995], [1.456, 5.001, 13.052], [4.282, 2.903, 14.576], [0.225, 1.634, 14.354], [7.385, 9.522, 16.382], [3.847, 8.558, 20.143], [7.237, 2.189, 17.708], [7.908, 3.87, 15.934], [4.23, 6.59, 14.482], [1.511, 5.749, 16.039], [6.227, 0.786, 12.56]]}, "structure_after_r2SCAN": {"cell_angstrom": [10.5, 10.5, 29.0], "elements": "O O O O Si O O Si O Si O Si O O O O O Si Si O O Si Si Si O Si O O O Si O O O Si Si O O O Si O Si O O Si O Si O O Si O O O O O Si O O O O O O Si O Si Si O O O Si O O Si O O Hf O O O O O Hf O Hf Hf O O O Hf Hf O Hf Hf O O Hf Hf O O O O O O O O O Hf O O Hf Hf O O O O O O O Hf O O O Hf Hf Hf O Hf Hf O O O Hf O O O Hf O O O Hf O Hf O Hf O O O O Pm O Pm O O O O Lu Pm O O O Pm O Lu Lu Lu", "tags": "11101010110011101010101001111111010100000111000000000001100111001111000111221212221211212222211111112212122121221211212111211122221221122111212211111111111111111111", "positions_angstrom": [[2.914, 5.357, 11.316], [7.816, 8.066, 9.792], [10.021, 2.515, 11.859], [5.884, 2.443, 5.457], [0.585, 1.57, 12.671], [0.564, 1.267, 5.372], [7.58, 2.314, 12.466], [8.22, 1.629, 8.257], [9.048, 5.985, 9.068], [4.632, 5.373, 11.063], [4.979, 0.571, 7.223], [3.121, 4.092, 7.64], [6.591, 9.744, 11.387], [0.672, 9.279, 9.614], [9.944, 6.15, 11.778], [8.508, 2.124, 5.218], [9.08, 10.213, 10.678], [9.2, 8.319, 5.835], [1.685, 8.277, 8.941], [8.0, 7.351, 5.229], [5.504, 1.176, 9.654], [5.835, 0.018, 8.476], [7.991, 9.047, 11.105], [1.862, 1.843, 8.735], [3.276, 1.653, 5.589], [4.512, 7.795, 8.994], [8.361, 2.071, 9.794], [3.057, 5.017, 8.919], [1.753, 3.749, 14.642], [1.944, 5.435, 9.984], [8.425, 4.333, 10.961], [1.334, 6.836, 9.57], [7.012, 6.582, 7.506], [9.6, 5.363, 10.438], [3.934, 6.487, 6.127], [3.183, 8.604, 9.459], [9.583, 1.3, 7.454], [5.411, 6.386, 5.433], [4.66, 1.943, 6.407], [0.157, 7.94, 5.185], [6.974, 6.236, 5.904], [0.77, 0.122, 11.949], [3.087, 2.092, 9.746], [8.534, 2.746, 11.254], [1.915, 0.639, 7.643], [9.534, 1.0, 5.851], [1.792, 3.168, 7.772], [2.84, 7.321, 5.268], [8.152, 7.243, 8.466], [7.395, 0.229, 8.069], [2.162, 9.77, 5.382], [4.149, 7.168, 7.569], [7.429, 4.682, 5.586], [3.195, 5.057, 6.352], [1.643, 8.293, 5.765], [5.609, 0.8, 14.689], [4.94, 6.604, 10.0], [9.048, 9.944, 5.584], [7.467, 2.858, 7.499], [8.42, 8.301, 12.475], [4.971, 3.862, 10.472], [5.981, 4.821, 15.746], [4.41, 3.12, 7.496], [1.981, 0.748, 5.998], [4.538, 2.254, 10.453], [0.61, 1.381, 9.675], [5.587, 8.974, 8.759], [1.913, 2.442, 12.5], [7.337, 3.072, 5.891], [9.196, 7.953, 7.438], [1.437, 8.235, 7.362], [0.146, 0.014, 10.45], [6.256, 2.943, 19.398], [5.644, 5.318, 17.332], [1.278, 0.194, 22.799], [-0.474, 6.593, 23.224], [8.814, 1.209, 16.145], [1.281, 9.441, 21.215], [2.902, 0.22, 19.107], [4.779, 9.448, 21.212], [8.277, 0.195, 22.797], [4.778, 6.921, 21.412], [8.429, 9.815, 19.183], [4.778, 0.198, 22.796], [8.046, 1.119, 18.57], [6.664, 6.251, 15.223], [4.778, 1.671, 21.406], [-0.72, 7.242, 17.673], [6.529, 8.035, 21.695], [6.529, 4.152, 23.169], [4.778, 5.447, 22.8], [-0.47, 2.78, 21.697], [3.029, 4.152, 23.172], [-0.301, 3.141, 19.517], [9.021, 2.892, 14.99], [-0.538, 1.917, 17.94], [4.463, 8.041, 17.518], [0.863, 0.487, 17.337], [6.53, 8.724, 19.193], [3.147, 5.446, 19.036], [-0.472, 4.15, 23.169], [8.279, 6.916, 21.403], [1.466, 2.923, 17.588], [6.531, 6.595, 23.222], [9.012, 9.157, 17.375], [6.529, 2.785, 21.695], [1.278, 6.913, 21.409], [8.007, 6.564, 17.978], [3.027, 8.033, 21.699], [6.435, 7.311, 17.118], [6.529, 9.402, 23.17], [-0.473, 9.4, 23.166], [-0.587, 7.222, 15.667], [1.278, 1.663, 21.408], [-0.467, 8.243, 19.564], [0.771, 5.803, 17.974], [3.026, 6.593, 23.227], [4.57, 9.411, 19.103], [8.279, 1.666, 21.408], [4.93, 0.214, 17.614], [3.074, 2.929, 19.554], [1.416, 4.183, 19.131], [3.028, 2.784, 21.697], [2.885, 1.524, 17.582], [9.644, 4.575, 14.028], [1.163, 9.66, 19.107], [1.278, 5.444, 22.801], [4.778, 4.199, 21.214], [3.028, 1.343, 23.223], [3.03, 9.402, 23.172], [4.74, 9.768, 15.615], [6.527, 1.345, 23.221], [8.276, 9.444, 21.212], [3.093, 0.708, 15.743], [4.747, 4.053, 18.917], [8.279, 4.193, 21.211], [-0.472, 1.342, 23.227], [1.228, 8.406, 17.46], [2.676, 6.962, 17.835], [4.372, 2.869, 17.266], [8.278, 5.446, 22.795], [1.664, 6.205, 13.703], [-0.471, 8.03, 21.694], [1.28, 4.192, 21.216], [0.591, 4.543, 10.212], [4.55, 1.817, 12.018], [2.818, 6.212, 16.077], [8.204, 6.338, 13.389], [-0.34, 0.388, 19.516], [-0.192, 9.832, 15.66], [4.648, 4.468, 14.884], [4.089, 8.47, 14.382], [5.292, 5.785, 12.453], [-0.76, 3.596, 16.604], [0.939, 4.546, 12.719], [3.49, 2.47, 14.259], [-0.068, 1.37, 14.132], [6.528, 8.942, 16.046], [2.93, 8.235, 19.576], [6.524, 1.818, 17.159], [7.077, 3.597, 15.574], [3.69, 6.43, 14.096], [0.839, 5.364, 15.599], [6.219, 0.773, 12.657]]}, "notes_on_the_results": {"known_limit": "Where our DFT code holds a lanthanide's 4f shell in the core, it uses pslibrary's PAW files with an added f projector. That projector was set by agreement with VASP, so a repeat in VASP isn't wholly independent. "}, "run_times": ["melt and quench of 2 cells with the learned potential PET-MAD, 64 runs (164 atoms): 2,799 to 5,466 s each on 4 vCPUs (AMD EPYC, Intel Xeon).", "r²SCAN relaxation in our DFT code, 128 runs (164 atoms): 192 to 1,588 s each on 16 vCPUs (AMD EPYC, Intel Xeon).", "HSE06 single point in our DFT code, 4 runs (164 atoms): 889 to 1,066 s each on 16 vCPUs (Intel Xeon)."]}